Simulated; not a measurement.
{"formula": "K3US4", "space_group": "P2/c", "property": "electric field gradients and quadrupole couplings", "method": {"name": "r²SCAN+rVV10", "program": "dft", "known_error": "In our tests on 74 crystals, none a known magnet or with a U, 83 quadrupole couplings lay typically 10% from the measured ones, but small ones can be far off, and in four salts with nearly degenerate d orbitals Fe's Mössbauer splittings were mostly 1.6 to 3 times too large."}, "notes": ["The gradients are for atoms at rest. Vzz is the tensor's principal value of largest size. A coupling is the size of eQVzz/h, for the isotope's tabulated quadrupole moment Q (Stone, IAEA, INDC(NDS)-0833, 2021). A site's number counts its element's sites in the structure's order.", "Spin–orbit coupling is left out, which can move the gradients at and beside U. In our tests it moved some heavy elements' by next to nothing, and Bi's in Bi₂Se₃ by over half.", "The gradients are those of the magnetic state, whose order, uneven filling of the orbitals or slight distortion can give a site a gradient or an asymmetry that the structure's symmetry forbids. Where it makes a site's atoms differ, the largest is given. An NQR line leaves out the hyperfine field of that order, which would split it.", "The remaining notes are on the crystal's structure and ground state.", "A partly filled 5f shell has several states in r²SCAN, and a calculation can end in one that is up to 0.1 eV per atom above the lowest, with another gap and another ranking of the magnetic orders.", "The ground state's moments on uranium are the spins alone, without the orbital moments that spin–orbit coupling brings. The real moments on uranium, and their order, may be quite different, or they may vanish.", "r²SCAN puts the filled 5f levels of uranium too high and the empty ones too low, so the real gap may be much wider than r²SCAN's.", "With spin–orbit coupling a gap in r²SCAN+rVV10 is usually too narrow, so it needn't be nearer the real one than the gap without.", "r²SCAN+rVV10 can choose the wrong magnetic order, or give one to a crystal that really has none."], "caution": "Some of these results are doubtful; see the notes after them.", "structure": {"cell": {"a": 7.674, "b": 8.683, "c": 7.171, "beta": 109.56}, "sites": [["K", "2e", 0, 0.1169, 0.25], ["K", "2e", 0, 0.613, 0.25], ["K", "2f", 0.5, 0.3852, 0.25], ["U", "2f", 0.5, 0.8773, 0.25], ["S", "4g", 0.2801, 0.3269, 0.5425], ["S", "4g", 0.3063, 0.0998, 1.0003]], "relaxed_in": "r²SCAN+rVV10", "starting_structure": "a calculated one from the Alexandria database"}, "values": {"sites": {"K1": {"Vzz_1e21_V_per_m2": -2.84, "asymmetry": 0.94, "Vzz_axis": "at 38° to its shortest bond (to S)", "isotope": "39K", "quadrupole_coupling_size_MHz": 4.14, "highest_NQR_line_MHz": 2.36}, "K2": {"Vzz_1e21_V_per_m2": -3.21, "asymmetry": 0.19, "Vzz_axis": "at 13° to its shortest bond (to S)", "isotope": "39K", "quadrupole_coupling_size_MHz": 4.69, "highest_NQR_line_MHz": 2.36}, "K3": {"Vzz_1e21_V_per_m2": -1.47, "asymmetry": 0.99, "isotope": "39K", "quadrupole_coupling_size_MHz": 2.15, "highest_NQR_line_MHz": 1.24}, "U": {"Vzz_1e21_V_per_m2": null}, "S1": {"Vzz_1e21_V_per_m2": -1.22, "asymmetry": 0.47, "isotope": "33S", "quadrupole_coupling_size_MHz": 2.05, "highest_NQR_line_MHz": 1.06}, "S2": {"Vzz_1e21_V_per_m2": -2.31, "asymmetry": 0.53, "isotope": "33S", "quadrupole_coupling_size_MHz": 3.88, "highest_NQR_line_MHz": 2.03}}}, "ground_state": {"method": "r²SCAN+rVV10", "program": "dft", "energy_above_hull_meV_per_atom": 0, "magnetic_order": "antiferromagnetic"}, "notes_on_the_results": {"notes": ["In 10²¹ V/m², Vzz comes out as +10.0 (asymmetry 0.41) at U. That isn't given as a value, since the f shell may be partly filled, and this calculation can't be relied on for which of its orbitals are filled.", "Where the asymmetry is near 1, Vzz's sign and axis say little."]}, "run_times": {"this_property": ["r²SCAN+rVV10 single point with electric field gradients (16 atoms, 90 k-points, spin-polarised): 85 s on 16 vCPUs (Intel Xeon)."]}}